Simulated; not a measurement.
{"formula": "MnCu6Zn2", "space_group": "C2/m", "property": "Bader charges", "method": {"name": "r²SCAN, with Bader's analysis of the density", "program": "our DFT code", "known_error": "In our tests on over 100 crystals, our DFT code's and VASP's mean charges of an element differed by 0.01 e in the median, and by about 0.3 e at most, in perchlorates, where our DFT code's match a calculation with all the electrons."}, "notes": ["Sites are numbered by element in the order of the structure's list, and are given only where an element's atoms differ by 0.05 e or more.", "A Bader charge is not an oxidation state: in a salt it's usually smaller, and in an alloy it also counts how the atoms share the space.", "Our own script averages the atoms' charges, and gives any maximum of the density on a bond between two like atoms of a non-metal or metalloid to those atoms.", "Electrons between the atoms, as in an electride, count as an atom's unless the density has a maximum there.", "The remaining notes are on the crystal's structure and ground state.", "r²SCAN can give a metal moments that are too large, or that the real one lacks, and can choose the wrong order."], "structure": {"cell": {"a": 8.157, "b": 3.633, "c": 7.812, "beta": 107.85}, "sites": [["Mn", "2a", 0, 0, 0], ["Cu", "4i", 0.0052, 0, 0.3385], ["Cu", "4i", 0.3364, 0, 0.4447], ["Cu", "4i", 0.3362, 0, 0.1138], ["Zn", "4i", 0.3246, 0, 0.7686]], "relaxed_in": "r²SCAN", "starting_structure": "a calculated one from the Alexandria database"}, "values": {"mean_charges_e": {"Mn": 0.6, "Cu": -0.14, "Zn": 0.12}, "charges_of_unlike_sites_e": {"Cu1": -0.11, "Cu2": -0.06, "Cu3": -0.25}, "mean_basin_volumes_Å3": {"Mn": 11.6, "Cu": 12.4, "Zn": 12.2}}, "ground_state": {"method": "r²SCAN", "program": "our DFT code", "energy_above_hull_meV_per_atom": 24, "magnetic_order": "antiferromagnetic"}, "run_times": {"this_property": ["Our DFT code, r²SCAN single point with Bader charges (18 atoms, 480 k-points, spin-polarised): 36 s on 16 vCPUs (AMD EPYC)."]}}